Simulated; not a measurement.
{"formula": "NiInTeO6", "space_group": "P4_2nm", "property": "band gap and magnetic moments under pressure", "method": {"name": "r²SCAN+U (U = 2.4 eV on Ni), from cells of slightly less and more volume with the shape and atoms relaxed, at 0 K", "program": "dft", "known_error": "In our tests of r²SCAN on nine mostly stiff crystals without moments, the gap's dE/d ln V was on average 1.0 eV from the measured one and its dE/dP 7 meV per GPa, though a soft crystal's error per GPa can be many times that, and those tests say nothing of a magnet's slopes."}, "notes": ["The slopes leave out spin–orbit coupling, which can change them.", "The remaining notes are on the crystal's structure and ground state.", "In our tests on oxides, the gap in r²SCAN with a U missed measured ones by 0.5 eV on average, and was about as often too wide as too narrow.", "r²SCAN+U can choose the wrong magnetic order, or give one to a crystal that really has none."], "caution": "Some of these results are doubtful; see the notes after them.", "values": {"gap_slope_with_pressure_meV_per_GPa": 30.0, "gap_slope_with_log_volume_eV": -4.95, "least_direct_gap_slope_with_log_volume_eV": null, "log_moment_slope_with_log_volume": 2.23, "hydrostatic_bulk_modulus_GPa": 165}, "structure": {"cell": {"a": 4.724, "c": 9.162}, "sites": [["Ni", "2a", 0, 0, 0], ["In", "2a", 0, 0, 0.3336], ["Te", "2a", 0, 0, 0.6661], ["O", "4c", 0.1776, 0.1776, 0.8349], ["O", "4c", 0.196, 0.196, 0.5166], ["O", "4c", 0.2053, 0.2053, 0.1597]], "relaxed_in": "r²SCAN+U (U = 2.4 eV on Ni)", "starting_structure": "a calculated one from the Alexandria database"}, "ground_state": {"method": "r²SCAN+U", "program": "dft", "energy_above_hull_meV_per_atom": 99, "band_gap_eV": 0.28, "band_gap_with_spin_orbit_eV": 0.28, "magnetic_order": "antiferromagnetic"}, "notes_on_the_results": {"notes": ["With 1% less and more volume (steps of 0.01 in ln V), and the shape and atoms relaxed, in the same magnetic order, the pressure changes by +1.69 and −1.60 GPa, which is a bulk modulus of 165 GPa. Each 1% of volume changes a by 0.39% and c by 0.23%.", "The r²SCAN+U gap changes by +50 meV when squeezed and by −48 meV when stretched, so dE/d ln V is −4.95 eV and dE/dP is 30.0 meV per GPa.", "The least direct gap changes by +21 meV when squeezed and by −34 meV when stretched. Those make no single slope. The squeezed side alone gives a dE/d ln V of −2.08 eV and the stretched side −3.38, and neither counts as a result.", "The integral of the spin density's size, which is 0.19 μB per atom, changes by −2.22% when squeezed and by +2.24% when stretched, so d ln m/d ln V is 2.23.", "The remaining notes are on the crystal's structure and ground state.", "The ground state's band edges weren't searched for again with spin–orbit coupling, so its gap with that may be too wide."]}, "run_times": {"this_property": ["r²SCAN+U relaxation in a fixed cell, 9 runs (36 atoms, 90 k-points, spin-polarised): from 79 s (2 steps) to 3.0 min (7 steps) on 16 vCPUs (AMD EPYC), summing to 19 min.", "r²SCAN+U single point with band energies, 3 runs (36 atoms, 90 k-points, bands at 89 k-points, spin-polarised): 2.0 to 2.5 min each on 16 vCPUs (AMD EPYC), summing to 6.7 min.", "Together these used 6.9 vCPU-hours."]}}